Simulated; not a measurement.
{"layers_of": "dmap", "formula": "C5H12NO", "series": "Only the coverage changes.", "abbreviations": {"dmap": "1-dimethylamino-2-propoxide, C5H12NO"}, "face": "NiAl(100)", "about": "Part of a network of reactions for the thermal atomic layer deposition of NiAl on itself. The slab was cut from the crystal at rev-vdW-DF2's lattice (a = 2.881 Å), and is 8.6 Å thick, with its lowest 57% of atoms held and Al outermost. In rev-vdW-DF2 its surface energy is 26% above that of the lowest face that was tried, (110), at chemical potentials midway between those of the film's equilibria with its two neighbouring solids. In rev-vdW-DF2's tests of this slab with Cl, CO and an adatom, a finer k-mesh than the energies' moved an energy of adsorption by up to 0.02 eV (1.4%), a wider cell (where the site was the same) by 0.007 eV (0.4%), and more held layers by 0.03 eV (1.9%), where the percentages are of those energies' mean size.", "method": "Plane-wave PAW DFT in our DFT code. rev-vdW-DF2 made the structures and vibrations, from starts that learned potentials proposed, and r²SCAN+rVV10, optB88-vdW and RPBE are single points on those structures. optB88-vdW is close kin to rev-vdW-DF2, so their agreement shows little. RPBE has no dispersion, so it binds large fragments too weakly, to the slab and to each other. A star marks what is adsorbed. Energies are electronic, with no zero-point energy unless they say so. PET-MAD ran with D3 dispersion. The slab is Al48Ni36, with its lowest 48 atoms held, in a cell of 1.00 nm² by 30 Å, with a dipole correction. Its k-mesh is 2×2 shifted for structures and 3×3 shifted for energies, which are extrapolated from a Gaussian smearing of 0.2 eV. Each energy had a search for lower electronic states. rev-vdW-DF2's also tested for a magnet, and the other methods have spin only where it found one. Each layer is the lowest that was found with every copy whole and touching the slab, and with no atom of the slab over about 1.8 Å from its site. It has to repeat with the cell, so an order that doesn't fit is missed. Copies may not come within bonding distance, of about 1.25 single bonds, except by metal, Si or B atoms, or as bare P. Nothing here tests a layer against breaking up, or against a compound of the film. The cell holds only a few copies, and some counts can't pack evenly in it. So where the binding jumps, and by how much, depends on the cell as well as on the ligand. ", "known_errors": ["Against 9 binding energies of H, O and small molecules on Ru, Rh and Ir, derived from measurements, the mean absolute error was 0.33 eV (29% of the mean size) in rev-vdW-DF2, 0.49 (43%) in r²SCAN+rVV10, 0.33 (29%) in optB88-vdW and 0.29 (25%) in RPBE. In rev-vdW-DF2, all of them were too strong. RPBE's error is mostly that of NH₃ and two alkanes, which it binds too weakly or not at all. In rev-vdW-DF2, 7 differences between them of over 0.2 eV (0.61 on average) were 25% off, and 100% had the right sign. So rev-vdW-DF2 missed our pass mark (0.2 eV and 25%, with differences under 50% off and 85% right in sign). Trends between faces are barely tested. No measured case had a halogen, a precursor or a large ligand, or was on Mo or a compound.", "Against the 7 densest layers seen in vacuum on Ru and Rh, the mean absolute error was 0.10 of a layer (17% of the mean size) in rev-vdW-DF2, 0.14 (23%) in r²SCAN+rVV10, 0.10 (17%) in optB88-vdW and 0.08 (14%) in RPBE. Ours end where one more molecule binds by under 30 kT, partly at assumed temperatures, and Cl's and Br's were 56% and 31% too dense in rev-vdW-DF2, though slow sticking may limit the measured ones. Against 2 measured falls of binding with coverage on Ru, the mean absolute error was 0.18 eV (41% of the mean size) in rev-vdW-DF2, 0.15 (34%) in r²SCAN+rVV10, 0.18 (40%) in optB88-vdW and 0.07 (16%) in RPBE. So rev-vdW-DF2 met our pass mark (20% in the layers, and 0.2 eV and 50% in the falls). No measured case was of a large ligand, or on Mo or a compound.", "For 42 random fragments and faces, a search twice as long from another seed differed by 0.010 eV a copy on average over 216 counts (4% of their mean change with coverage), and 0.24 at worst, where no atom of the slab had moved by over 0.8 Å. Where one had, it was 0.037 eV a copy on average over 69 counts (11% of their mean change with coverage), and 0.23 at worst.", "In 54 random cases with no spin in the narrower cells, VASP's r²SCAN+rVV10 gave the changes in a copy's mean energy with coverage within 0.011 eV of this program's on average (2.4% of their mean size), and 0.05 eV at worst."], "search": "At each count the learned potential PET-MAD began 48 to 112 relaxations, of ordered and random arrangements and of changes to the lowest. Another learned potential also ranked the lowest, with short anneals. DFT relaxed up to 5 of each count, and a lower one may exist.", "reaction": "5 CH4(g) + H2O(g) + NH3(g) → dmap* + 6.5 H2(g)", "how_to_read": "A further copy's energy is the mean for those added since the row before. Structures have z from the clean slab's highest atom, and leave out H. Distances between copies leave out H.", "clean_face_in_rev-vdW-DF2": {"sides_Å": [[10.39, 0.0], [-3.99, 9.59]], "repeats_of_its_smallest_cell": 12, "work_function_eV": 4.22, "highest_atoms_Å": "Ni 2.40 8.79 -1.36; Ni 4.79 7.19 -1.37; Ni 7.19 5.59 -1.36; Ni -1.60 7.99 -1.37; Ni 0.80 6.39 -1.37; Ni 3.20 4.79 -1.37; Ni 5.59 3.20 -1.37; Ni 7.99 1.60 -1.36; Ni -0.80 4.00 -1.36; Ni 1.60 2.40 -1.36; Ni 3.99 0.80 -1.37; Ni 0.00 0.00 -1.37; Al 2.80 6.79 0.00; Al 5.19 5.19 0.00; Al 7.59 3.59 0.00; Al -1.20 5.99 0.00; Al 1.20 4.40 0.00; Al 3.60 2.80 0.00; Al 5.99 1.20 0.00; Al 4.39 9.19 0.00; Al -0.40 2.00 0.00; Al 2.00 0.40 0.00; Al 0.40 8.39 0.00; Al 6.79 7.59 0.00"}, "layers": [{"copies": 1, "per_nm²": 1.0, "each_further_copy_eV": {"rev-vdW-DF2": 1.82, "r²SCAN+rVV10": 2.21, "optB88-vdW": 1.62, "RPBE": 4.29, "range": "2.67 eV, 107% of their mean size (0.59 eV without RPBE)", "signs": "agree"}, "in_rev-vdW-DF2": {"copies_by_their_bonds": {"N to 1 Al; O to 2 Al": 1}, "bonds_to_the_slab_Å": {"N–Al": "2.24", "O–Al": "1.92 to 1.93"}, "mean_bader_charge_e": -1.1, "work_function_eV": 2.85, "largest_move_of_a_slab_atom_Å": 0.2, "structure_Å": "C 4.11 7.83 3.69; C 3.09 8.33 2.68; O 3.56 8.00 1.36; C 1.72 7.70 2.95; N 0.51 8.37 2.37; C -0.65 7.58 2.86; C 0.37 9.73 2.96"}}, {"copies": 2, "per_nm²": 2.0, "each_further_copy_eV": {"rev-vdW-DF2": 2.19, "r²SCAN+rVV10": 2.61, "optB88-vdW": 1.93, "RPBE": 4.99, "range": "3.06 eV, 104% of their mean size (0.68 eV without RPBE)", "signs": "agree"}, "mean_of_all_copies_eV": {"rev-vdW-DF2": 2.01, "r²SCAN+rVV10": 2.41, "optB88-vdW": 1.78, "RPBE": 4.64}, "in_rev-vdW-DF2": {"copies_by_their_bonds": {"N to 1 Al; O to 2 Al": 2}, "bonds_to_the_slab_Å": {"N–Al": "2.30", "O–Al": "1.91 to 1.99"}, "to_the_nearest_other_copy_Å": "3.68", "mean_bader_charge_e": -1.14, "work_function_eV": 2.06, "largest_move_of_a_slab_atom_Å": 0.2, "structure_Å": "C 4.00 7.07 3.57; C 3.06 7.96 2.75; O 3.44 7.90 1.37; C 1.62 7.51 2.94; N 0.54 8.39 2.40; C -0.74 7.81 2.87; C 0.64 9.74 2.99; C -3.00 4.81 3.57; C -1.82 4.29 2.75; O -2.02 4.62 1.37; C -1.68 2.78 2.94; N -0.46 2.13 2.40; C -0.50 0.72 2.87; C 0.76 2.74 2.99"}}, {"copies": 3, "per_nm²": 3.0, "each_further_copy_eV": {"rev-vdW-DF2": 3.19, "r²SCAN+rVV10": 3.57, "optB88-vdW": 2.86, "RPBE": 5.85, "range": "2.99 eV, 77% of their mean size (0.71 eV without RPBE)", "signs": "agree"}, "mean_of_all_copies_eV": {"rev-vdW-DF2": 2.4, "r²SCAN+rVV10": 2.8, "optB88-vdW": 2.14, "RPBE": 5.05}, "in_rev-vdW-DF2": {"copies_by_their_bonds": {"O to 1 Al": 1, "N to 1 Al; O to 1 Al": 1, "N to 1 Al; O to 2 Al": 1}, "bonds_to_the_slab_Å": {"N–Al": "2.24 to 2.25", "O–Al": "1.77 to 2.00"}, "to_the_nearest_other_copy_Å": "3.02 to 3.07", "mean_bader_charge_e": -1.01, "work_function_eV": 2.33, "largest_move_of_a_slab_atom_Å": 0.22, "structure_Å": "C 5.09 4.50 2.97; C 3.76 3.77 3.00; O 3.64 2.83 1.95; C 3.66 3.04 4.36; N 3.42 3.98 5.46; C 3.93 3.47 6.73; C 2.02 4.34 5.58; C 3.59 7.46 4.01; C 2.71 7.58 2.76; O 3.09 6.64 1.80; C 1.22 7.43 3.09; N 0.34 8.43 2.43; C -1.05 8.14 2.86; C 0.67 9.77 2.97; C -2.09 5.00 3.87; C -1.47 4.29 2.66; O -2.10 4.70 1.43; C -1.58 2.78 2.88; N -0.54 1.91 2.27; C -0.87 0.54 2.72; C 0.77 2.24 2.87"}}, {"copies": 4, "per_nm²": 4.0, "each_further_copy_eV": {"rev-vdW-DF2": 3.15, "r²SCAN+rVV10": 3.8, "optB88-vdW": 2.66, "RPBE": 5.11, "range": "2.45 eV, 67% of their mean size (1.14 eV without RPBE)", "signs": "agree"}, "mean_of_all_copies_eV": {"rev-vdW-DF2": 2.59, "r²SCAN+rVV10": 3.05, "optB88-vdW": 2.27, "RPBE": 5.06}, "in_rev-vdW-DF2": {"copies_by_their_bonds": {"O to 2 Al": 4}, "bonds_to_the_slab_Å": {"O–Al": "1.93 to 1.97"}, "to_the_nearest_other_copy_Å": "3.54", "mean_bader_charge_e": -0.99, "work_function_eV": 2.45, "largest_move_of_a_slab_atom_Å": 0.27, "structure_Å": "C 8.57 2.98 3.17; C 8.78 4.45 2.86; O 8.28 4.76 1.53; C 8.08 5.39 3.85; N 8.71 5.43 5.17; C 8.11 4.54 6.15; C 8.79 6.79 5.70; C 1.38 7.78 3.17; C 1.59 9.24 2.86; O 1.09 9.56 1.53; C 0.89 10.18 3.85; N 1.52 10.23 5.17; C 0.92 9.34 6.15; C 1.60 11.59 5.70; C 4.09 4.29 3.03; C 2.62 4.05 2.75; O 2.39 3.57 1.40; C 1.99 3.02 3.70; N 2.22 3.30 5.12; C 1.61 2.27 5.94; C 1.74 4.62 5.53; C 11.28 -0.51 3.03; C 9.81 -0.75 2.75; O 9.59 -1.22 1.40; C 9.18 -1.77 3.70; N 9.41 -1.50 5.12; C 8.80 -2.53 5.94; C 8.93 -0.18 5.53"}}, {"copies": 5, "per_nm²": 5.0, "each_further_copy_eV": {"rev-vdW-DF2": 5.67, "r²SCAN+rVV10": 5.76, "optB88-vdW": 5.33, "RPBE": 9.96, "range": "4.63 eV, 69% of their mean size (0.43 eV without RPBE)", "signs": "agree"}, "mean_of_all_copies_eV": {"rev-vdW-DF2": 3.21, "r²SCAN+rVV10": 3.59, "optB88-vdW": 2.88, "RPBE": 6.04}, "in_rev-vdW-DF2": {"copies_by_their_bonds": {"O to 1 Al": 3, "O to 2 Al": 2}, "bonds_to_the_slab_Å": {"O–Al": "1.77 to 1.98"}, "to_the_nearest_other_copy_Å": "2.95 to 3.06", "mean_bader_charge_e": -0.91, "work_function_eV": 2.96, "largest_move_of_a_slab_atom_Å": 0.32, "structure_Å": "C -4.47 2.23 2.99; C -3.05 2.73 3.02; O -2.81 3.60 1.92; C -2.76 3.51 4.32; N -2.71 2.71 5.55; C -3.07 3.43 6.76; C -1.41 2.07 5.74; C 5.47 5.66 2.86; C 6.29 6.92 3.12; O 6.28 7.76 1.98; C 5.75 7.71 4.33; N 5.91 6.98 5.60; C 4.69 6.36 6.11; C 6.54 7.77 6.65; C 6.57 -2.33 2.77; C 5.67 -1.10 2.90; O 4.62 -1.13 1.94; C 5.04 -0.95 4.31; N 5.96 -1.20 5.43; C 5.26 -1.16 6.71; C 6.99 -0.18 5.48; C 2.00 0.07 3.11; C 2.94 1.23 2.85; O 2.67 1.71 1.49; C 2.81 2.34 3.91; N 3.24 1.86 5.23; C 2.13 1.46 6.09; C 4.09 2.78 5.96; C 0.02 3.18 2.66; C 0.43 4.63 2.64; O 0.30 5.15 1.29; C -0.36 5.58 3.51; N -0.29 5.29 4.94; C -1.22 6.10 5.69; C 1.05 5.23 5.51"}}, {"copies": 6, "per_nm²": 6.0, "each_further_copy_eV": {"rev-vdW-DF2": 8.14, "r²SCAN+rVV10": 8.34, "optB88-vdW": 7.83, "RPBE": 12.93, "range": "5.10 eV, 55% of their mean size (0.51 eV without RPBE)", "signs": "agree"}, "mean_of_all_copies_eV": {"rev-vdW-DF2": 4.03, "r²SCAN+rVV10": 4.38, "optB88-vdW": 3.71, "RPBE": 7.19}, "in_rev-vdW-DF2": {"copies_by_their_bonds": {"O to 1 Al": 4, "C to 1 Al; O to 1 Al": 1, "O to 2 Al": 1}, "bonds_to_the_slab_Å": {"C–Al": "2.54", "O–Al": "1.77 to 1.93"}, "to_the_nearest_other_copy_Å": "2.91 to 3.01", "mean_bader_charge_e": -0.89, "work_function_eV": 3.05, "largest_move_of_a_slab_atom_Å": 0.28, "structure_Å": "C -2.42 1.36 3.10; C -2.39 2.88 3.15; O -3.05 3.40 1.98; C -3.02 3.47 4.45; N -2.27 3.27 5.73; C -2.42 1.95 6.30; C -2.67 4.16 6.81; C 5.38 5.52 2.40; C 6.32 6.59 2.93; O 6.55 7.56 1.92; C 5.96 7.31 4.27; N 6.05 6.48 5.48; C 5.05 5.43 5.67; C 6.34 7.16 6.75; C 2.28 5.37 3.55; C 2.87 6.74 3.30; O 2.65 7.23 1.97; C 2.46 7.81 4.33; N 2.80 7.48 5.72; C 1.82 6.85 6.57; C 3.57 8.41 6.51; C 3.17 -4.10 2.58; C 3.65 -2.68 2.57; O 3.36 -2.19 1.23; C 2.97 -1.77 3.57; N 3.36 -1.97 4.97; C 2.70 -0.98 5.79; C 2.99 -3.27 5.50; C 4.89 0.77 2.40; C 4.57 2.19 2.83; O 3.75 2.82 1.84; C 3.84 2.22 4.18; N 4.67 2.05 5.36; C 4.08 2.50 6.61; C 5.23 0.72 5.50; C 1.02 0.64 2.90; C 0.95 2.14 2.95; O 0.18 2.62 1.82; C 0.37 2.62 4.31; N 1.15 2.35 5.54; C 0.68 1.20 6.30; C 1.12 3.49 6.44"}}], "denser_layers": "The search stopped once further copies bound over 3.5 eV more weakly than a lone one on PET-MAD. Beyond 4 in the cell further copies bind over 3.5 eV more weakly than a lone one in rev-vdW-DF2, so those rows are forced packings. A real layer may saturate well before that.", "whether_the_methods_agree_on_further_copies": {"margin_eV": 0.05, "on_each_member's_sign": {"agree": 6, "disagree": 0}, "on_each_pair's_order": {"agree": 14, "disagree": 1}}, "run_times": ["a search for a fragment's layers with the learned potential PET-MAD (217 atoms): 6,714 s on 16 vCPUs (Intel Xeon).", "anneals by molecular dynamics, and relaxations with a learned potential, and not DFT, 6 runs (103 to 198 atoms): 78 to 159 s each on one shared H100.", "relaxations with a learned potential, and not DFT, 6 runs (103 to 198 atoms): 2 to 3 s each on one shared H100.", "rev-vdW-DF2 relaxation of a slab in our DFT code, 27 runs (84 to 198 atoms): 53 to 579 s each on 16 vCPUs (AMD EPYC, Intel Xeon).", "rev-vdW-DF2 single point on a slab in our DFT code, with a search for lower electronic states, 8 runs (84 to 198 atoms): 39 to 1,273 s each on 16 vCPUs (AMD EPYC, Intel Xeon).", "r²SCAN+rVV10 single point on a slab in our DFT code, with a search for lower electronic states, 7 runs (84 to 198 atoms): 148 to 715 s each on 16 vCPUs (AMD EPYC, Intel Xeon).", "optB88-vdW single point on a slab in our DFT code, with a search for lower electronic states, 7 runs (84 to 198 atoms): 45 to 180 s each on 16 vCPUs (AMD EPYC, Intel Xeon).", "RPBE single point on a slab in our DFT code, with a search for lower electronic states, 7 runs (84 to 198 atoms): 40 to 98 s each on 16 vCPUs (AMD EPYC, Intel Xeon)."]}